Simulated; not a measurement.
{"formula": "Ba3SrY2Sb2O12", "space_group": "R3", "property": "Seebeck coefficient against doping and temperature", "of": {"carriers": "electrons"}, "method": {"name": "Boltzmann equation at a constant relaxation time, on r²SCAN's bands with spin–orbit coupling", "program": "The DFT code and BoltzTraP2 26.3.1", "known_error": "In our only tests with gaps over 1 eV in r²SCAN, on three oxides and TiCoSb, whose gaps reach 2.2 eV, it fell short of all 14 measured coefficients, typically by a third. Our checks add no k-points between the lines that a note describes, so a value can occasionally be off by several times what they show, above all where many bands cross near an edge, as in a supercell."}, "notes": ["Each mass is that of one parabolic band with as many electrons and the same conductivity or Seebeck coefficient.", "The values without an axis are for grains of all orientations side by side.", "While one sign of carrier conducts, the coefficient depends on how the relaxation time changes with energy, and not on its length. The second set of values has scattering in proportion to the density of states, which in doped crystals missed measurements by more, nearly always falling short, and sometimes had the wrong sign.", "Doping only moves the Fermi level in the static crystal's bands, which is crude at 10²¹ per cm³. Phonon drag and polarons are left out, and whether the crystal can be so doped or so heated isn't calculated.", "The remaining notes are on the crystal's structure and ground state.", "The gap in r²SCAN is typically 20 to 30% too narrow, by our tests."], "values": {"net_doping_per_cm3": [1e+18, 1e+19, 1e+20, 1e+21], "seebeck_coefficient_microvolt_per_K": {"300 K": [-390, -202, -88, -42], "600 K": [-518, -326, -177, -78], "900 K": [-613, -418, -242, -102]}, "seebeck_coefficient_with_scattering_by_density_of_states_microvolt_per_K": {"300 K": [-340, -155, -9, -15], "600 K": [-426, -232, -62, -22], "900 K": [-491, -295, -115, -27]}, "seebeck_coefficient_by_axis_microvolt_per_K": {"a": {"300 K": [-390, -202, -88, -43], "600 K": [-519, -327, -178, -79], "900 K": [-614, -419, -243, -103]}, "c": {"300 K": [-390, -202, -87, -41], "600 K": [-517, -324, -175, -76], "900 K": [-611, -415, -239, -100]}}, "conductivity_over_relaxation_time_1e18_per_ohm_m_s": {"300 K": [0.062, 0.61, 5.6, 41], "600 K": [0.057, 0.56, 5.2, 40], "900 K": [0.05, 0.49, 4.7, 36]}, "conductivity_over_relaxation_time_by_axis_1e18_per_ohm_m_s": {"a": {"300 K": [0.061, 0.6, 5.5, 41], "600 K": [0.056, 0.55, 5.1, 40], "900 K": [0.049, 0.49, 4.6, 36]}, "c": {"300 K": [0.064, 0.63, 5.7, 41], "600 K": [0.058, 0.57, 5.2, 39], "900 K": [0.05, 0.5, 4.7, 36]}}, "fermi_level_above_the_conduction_band_bottom_eV": {"300 K": [-0.05, 0.02, 0.15, 0.37], "600 K": [-0.17, -0.04, 0.12, 0.36], "900 K": [-0.32, -0.14, 0.06, 0.34]}, "conductivity_mass_in_electron_masses": {"300 K": [0.45, 0.46, 0.51, 0.68], "600 K": [0.5, 0.5, 0.55, 0.71], "900 K": [0.57, 0.57, 0.61, 0.78]}, "seebeck_mass_in_electron_masses": {"300 K": [0.45, 0.45, 0.67, 1.4], "600 K": [0.61, 0.63, 0.84, 1.4], "900 K": [0.84, 0.86, 0.98, 1.2]}, "highest_power_factor_over_relaxation_time_1e10_W_per_m_K2_s": {"300 K": 8.5, "600 K": 26, "900 K": 42}, "doping_at_that_power_factor_per_cm3": {"300 K": 4e+20, "600 K": 6e+20, "900 K": 6e+20}, "seebeck_coefficient_at_that_power_factor_microvolt_per_K": {"300 K": -66, "600 K": -104, "900 K": -137}, "with_a_coefficient_of_at_least_100_microvolt_per_K": {"highest_power_factor_over_relaxation_time_1e10_W_per_m_K2_s": {"300 K": 3.2}, "doping_at_that_power_factor_per_cm3": {"300 K": 5e+19}, "seebeck_coefficient_at_that_power_factor_microvolt_per_K": {"300 K": -100}}, "gap_of_these_bands_eV": 4.76}, "structure": {"cell": {"a": 5.944, "c": 28.988}, "sites": [["Ba", "3a", 0, 0, 0], ["Ba", "3a", 0, 0, 0.2497], ["Ba", "3a", 0, 0, 0.4997], ["Sr", "3a", 0, 0, 0.7484], ["Y", "3a", 0, 0, 0.3754], ["Y", "3a", 0, 0, 0.874], ["Sb", "3a", 0, 0, 0.1241], ["Sb", "3a", 0, 0, 0.6252], ["O", "9b", 0.0187, 0.5349, 0.2522], ["O", "9b", 0.0213, 0.5629, 0.7515], ["O", "9b", 0.1404, 0.3517, 0.8301], ["O", "9b", 0.1499, 0.3545, 0.3319]], "relaxed_in": "r²SCAN", "starting_structure": "a calculated one from the Materials Project"}, "ground_state": {"method": "r²SCAN", "program": "dft", "energy_above_hull_meV_per_atom": 9, "magnetic_order": "none"}, "notes_on_the_results": {"notes": ["The bands have a gap of 4.76 eV, against a gap of 4.75 eV without spin–orbit coupling.", "Within 0.3 eV of their bottom, the conduction bands have minima at Γ (one valley), at the zone-boundary point k = (0, 0.5, 1) (one valley, 0.18 eV higher), at the zone-boundary point k = (0, 0.5, 1) (one valley, 0.18 eV higher) and at the zone-boundary point k = (0, 0.5, 1) (one valley, 0.18 eV higher). Here k is in the reciprocal axes of the conventional cell. Valleys with a barrier of under 15 meV between them count as one. Where two bands cross, the interpolation can make the crossing look like a valley.", "The sums count the calculated bands' states within 1.2 eV of the band edges, with BoltzTraP2's limit on the Fermi function's argument (fd._FD_XMAX) set to 60. For the second set, our script finds the mean squared velocity at each energy in bins of 0.005 meV, on up to eight randomly shifted k-meshes.", "BoltzTraP2 interpolated the bands from 2,436 k-points that symmetry leaves distinct, and misses further points near the edges by about 1 meV. The crystal's lattice planes lie up to 9.7 Å apart, so each k-point near a band edge was put on a line of 16 across the zone, at right angles to those planes. As a check, the sums were repeated with lines of half as many, and with a Fourier series that is smoother from one line to the next, each time with other random shifts. That changes the given tables of Seebeck coefficients and conductivities by 2% or less, with a coefficient's size taken as at least 86 μV/K and at most 500.", "The highest power factor is sought among the dopings of 10¹⁷ to 10²¹ per cm³ that give the coefficient the carriers' own sign, and leave the Fermi level within 0.5 eV of the gap. At 300 K its coefficient is under 100 μV/K in size, so the carriers' own conduction of heat would leave a poor thermoelectric.", "The remaining notes are on the crystal's structure and ground state.", "The crystal's relaxation began in space group P1 with 20 atoms in the primitive cell, and ended within 0.03 Å of the higher symmetry of space group R3."]}, "run_times": {"this_property": ["r²SCAN+SOC single point with band energies, 4 runs (20 atoms, 32 k-points): from 94 s (bands at 71 k-points) to 4.7 min (bands at 148 k-points) on 16 vCPUs (Intel Xeon), summing to 11 min.", "r²SCAN+SOC single point with band energies, 9 runs (20 atoms, 32 k-points): from 5.6 min to 16 min (both of those: bands at 228 k-points) on 16 vCPUs (Intel Xeon), summing to 81 min.", "BoltzTraP2, band interpolation and Boltzmann transport, 3 runs (20 atoms, 42 bands): from 58 s (1,220 irreducible k-points) to 2.0 min (2,436 irreducible k-points) on 4 vCPUs, summing to 4.9 min.", "BoltzTraP2, band interpolation and search for valleys (20 atoms, 42 bands, 392 irreducible k-points): 5 s on 4 vCPUs (Intel Xeon).", "Together these used 25 vCPU-hours."]}}